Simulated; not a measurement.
{"formula": "Ni3Cr2Sb(PO4)6", "space_group": "R3", "property": "relaxed structure and formation energy", "method": {"name": "r²SCAN+U (U = 2.4 eV on Ni and 1 eV on Cr)", "program": "dft", "known_error": "On oxides and halides with a U in our tests, it missed measured formation enthalpies by 0.03 eV per atom and volumes by 1% on average. Its competing phases and elements may have used any of our builds. Put on one zero, their energies agreed within 0.13 meV per atom in nine of ten, but about one magnetic run in fifty ended in another state."}, "notes": ["A learned potential took the relaxation's first steps, and DFT finished it. No distortion of lower symmetry was looked for, except any that an order of spins or orbitals brings, so the crystal may be unstable against one.", "The values with spin–orbit coupling rest on a further run, with no atom moved and the spins started along c. All the others leave it out.", "The hull is built from a list of measured and predicted phases of these elements, in the same method. Most of those were relaxed by a learned potential and then loosely by DFT, which in a few left the potential's cell as it was.", "The energies of the metals with a U, and of O₂, F₂ and Cl₂, each have a shift that is fitted to measured formation enthalpies.", "The states at the Fermi level are averaged over about 0.1 eV.", "A label such as Ni1 counts that element's sites, in the structure's order.", "The formation energy is relative to Ni's fitted energy, Cr's fitted energy, rhombohedral Sb, black P (measured enthalpies usually start from red P or else from white P, which lies higher) and O₂'s fitted energy.", "r²SCAN+U can choose the wrong magnetic order, or give one to a crystal that really has none."], "caution": "Some of these results are doubtful; see the notes after them.", "structure": {"cell": {"a": 8.558, "c": 20.01}, "sites": [["Ni", "3a", 0, 0, 0], ["Ni", "3a", 0, 0, 0.2135], ["Ni", "3a", 0, 0, 0.498], ["Cr", "3a", 0, 0, 0.3566], ["Cr", "3a", 0, 0, 0.8607], ["Sb", "3a", 0, 0, 0.7116], ["P", "9b", 0.0061, 0.7074, 0.1055], ["P", "9b", 0.034, 0.3643, 0.2704], ["O", "9b", 0.0135, 0.2067, 0.6688], ["O", "9b", 0.0088, 0.8366, 0.7824], ["O", "9b", 0.006, 0.1765, 0.2874], ["O", "9b", 0.0042, 0.7966, 0.1688], ["O", "9b", 0.1313, 0.6715, 0.7086], ["O", "9b", 0.1447, 0.4572, 0.2108], ["O", "9b", 0.1617, 0.6664, 0.0937], ["O", "9b", 0.1676, 0.4879, 0.5937]], "relaxed_in": "r²SCAN+U (U = 2.4 eV on Ni and 1 eV on Cr)", "before_relaxation": {"source": "a calculated one from the Materials Project", "space_group": "R3", "cell": {"a": 8.653, "c": 20.321}, "sites": [["Ni", "3a", 0, 0, 0], ["Ni", "3a", 0, 0, 0.2111], ["Ni", "3a", 0, 0, 0.4973], ["Cr", "3a", 0, 0, 0.3547], ["Cr", "3a", 0, 0, 0.8602], ["Sb", "3a", 0, 0, 0.7109], ["P", "9b", 0.0068, 0.7075, 0.1041], ["P", "9b", 0.0338, 0.3639, 0.2694], ["O", "9b", 0.008, 0.206, 0.6681], ["O", "9b", 0.0083, 0.8354, 0.7819], ["O", "9b", 0.0088, 0.1771, 0.2845], ["O", "9b", 0.0086, 0.7982, 0.1672], ["O", "9b", 0.135, 0.6784, 0.7084], ["O", "9b", 0.1405, 0.4592, 0.21], ["O", "9b", 0.1628, 0.6702, 0.0923], ["O", "9b", 0.1643, 0.489, 0.5943]]}}, "values": {"formation_energy_eV_per_atom": -2.066, "energy_above_hull_meV_per_atom": 120, "band_gap_eV": 0.0, "states_at_fermi_level_per_eV_per_atom": 0.2, "unenhanced_sommerfeld_coefficient_mJ_per_K2_per_mol_of_atoms": 0.47, "density_g_per_cm3": 3.81, "volume_Å3_per_atom": 11.75, "magnetic_order": "ferromagnetic", "kind_of_order_is_decided_in_this_method": false, "net_moment_μB_per_formula_unit": 11.0, "formation_energy_with_spin_orbit_eV_per_atom": -2.064, "band_gap_with_spin_orbit_eV": 0.0, "states_at_fermi_level_with_spin_orbit_per_eV_per_atom": 0.2, "dimensions_of_bonding": 3, "is_polar": true, "nearest_neighbours_Å": {"P–O": 1.48, "Sb–O": 1.92, "Ni–O": 1.94, "Cr–O": 1.99}, "neighbours": {"Ni1 and Ni3": "6 O at 1.94 to 2.08 Å [NiO₆ octahedron, angles 76 to 103°]", "Ni2": "6 O (3 at 1.97 and 3 at 2.10 Å) [NiO₆ octahedron, angles 76 to 101°]", "Cr1 and Cr2": "6 O at 1.99 to 2.13 Å [CrO₆ octahedron, angles 72 to 104°]", "Sb": "6 O (3 at 1.92 and 3 at 2.02 Å) [SbO₆ octahedron, angles 76 to 102°]", "P1 and P2": "4 O at 1.48 to 1.64 Å", "O1": "1 P at 1.57 Å and 1 Sb at 1.92 Å (P–O–Sb 149°)", "O2": "1 P at 1.64 Å, 1 Sb at 2.02 Å and 1 Cr at 2.13 Å", "O3, O7 and O8": "1 P at 1.54 to 1.55 Å, 1 Cr at 1.99 to 2.03 Å and 1 Ni at 2.04 to 2.10 Å", "O4, O5 and O6": "1 P at 1.48 to 1.49 Å and 1 Ni at 1.94 to 1.97 Å (P–O–Ni 147 to 153°)"}, "shortest_distances_of_other_pairs_Å": {"Ni–Cr": 2.79, "Cr–Sb": 2.98}, "lowest_mixture_of_other_formulas": [{"formula": "Ni2P2O7", "space_group": "P2_1/c", "share_of_atoms": 0.407, "formation_energy_eV_per_atom": -2.1, "structure_is_from": "the Materials Project"}, {"formula": "CrSb3(PO4)6", "space_group": "R3", "share_of_atoms": 0.315, "formation_energy_eV_per_atom": -2.208, "structure_is_from": "Alexandria"}, {"formula": "CrPO4", "space_group": "Imma", "share_of_atoms": 0.222, "formation_energy_eV_per_atom": -2.47, "structure_is_from": "the Materials Project"}, {"formula": "NiCrO4", "space_group": "Cmcm", "share_of_atoms": 0.056, "formation_energy_eV_per_atom": -1.564, "structure_is_from": "the Materials Project"}], "energy_above_that_mixture_meV_per_atom": 120}, "notes_on_the_results": {"notes": ["Another state ties with parallel spins, which are shown by convention.", "Through its 6 O, each Ni shares a face with 1 Cr, and corners with 6 P. Through its 6 O, Cr1 shares faces with 2 Ni, and corners with 6 P. Through its 6 O, Cr2 shares faces with 1 Ni and 1 Sb, and corners with 6 P. Through its 6 O, Sb shares a face with 1 Cr, and corners with 6 P. Through its 4 O, each P shares corners with 3 Ni, 2 Cr and 1 Sb.", "No other structure of this formula was found to lie lower.", "The magnetic order is undecided, since the lowest states are too close to rank with confidence.", "Occupations of the d shells' natural orbitals, out of 1 for each spin, with U = 1 eV on Cr and 2.4 eV on Ni: Ni1, majority 1.00 × 3, 0.95 × 2 and minority 1.00 × 2, 0.99, 0.14 × 2; Ni2, majority 1.00 × 3, 0.98 × 2 and minority 1.00 × 2, 0.99, 0.12 × 2; Ni3, majority 1.00 × 3, 0.94 × 2 and minority 1.00 × 2, 0.99, 0.14 × 2; Cr1, majority 0.98, 0.97 × 2, 0.28 × 2 and minority 0.21 × 2, 0.08 × 2, 0.07. Other sites are left out.", "The electrons with a U may settle in several states, and this is the lowest that a search found in this cell.", "Its Fermi level lies about 0.1 eV below a gap of about 1.9 eV, with 1 hole between them for every 36 atoms. A functional without exact exchange, or a high symmetry, can spread out a carrier that the real crystal traps.", "The crystal comes out as a metal with its U, which suits insulators: a U favours moments, and an order of charges or orbitals that would open a gap can be missed."]}, "run_times": {"relaxation_and_ground_state": ["The learned potential PET-OMat, first guess at the structure, which DFT may not use (36 atoms): 16 s on 4 vCPUs (Intel Xeon).", "r²SCAN+U single point, 49 runs (spin-polarised): from 15 s (36 atoms, 50 k-points, light settings) to 3.0 min (72 atoms, 108 k-points) on 16 vCPUs, summing to 36 min.", "r²SCAN+U single point, 2 runs (36 atoms, 16 k-points, spin-polarised, light settings): 19 to 20 s each on 4 vCPUs (AMD EPYC).", "r²SCAN+U search for the lowest filling of the orbitals, 2 runs (36 atoms, 9 k-points, spin-polarised, light settings): 29 s to 2.9 min each on 4 vCPUs (AMD EPYC).", "r²SCAN+U relaxation, 5 runs (spin-polarised): from 57 s (36 atoms, 98 k-points, 8 steps) to 1.7 min (72 atoms, 49 k-points, 7 steps) on 16 vCPUs (AMD EPYC), summing to 6.9 min.", "r²SCAN+U single point (36 atoms, 50 k-points, light settings): 44 s on 16 vCPUs (Intel Xeon).", "r²SCAN+U single point with band energies, 2 runs (36 atoms, 6×6×6 k-mesh, spin-polarised): 95 s (bands at 41 k-points) and 1.7 min (bands at 90 k-points) on 16 vCPUs (AMD EPYC).", "r²SCAN+U single point with density of states (36 atoms, 50 k-points, 400-point k-mesh for the density of states, spin-polarised): 58 s on 16 vCPUs (AMD EPYC).", "r²SCAN+U+SOC single point with density of states (36 atoms, 50 k-points, 400-point k-mesh for the density of states): 3.2 min on 16 vCPUs (AMD EPYC).", "Together these used 14 vCPU-hours."]}}